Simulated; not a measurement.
{"formula": "NiAsO4·H2O", "space_group": "C2/c", "property": "band gap", "method": {"name": "HSE06, without phonons or spin–orbit coupling", "program": "dft", "known_error": "In our tests on 44 magnetic insulators of 3d metals, HSE06 missed the measured gap, mostly an edge of absorption, by 0.7 eV on average, and was usually too wide."}, "notes": ["Coordinates of k are in the reciprocal axes of the conventional cell.", "The remaining notes are on the crystal's structure and ground state.", "r²SCAN+U can choose the wrong magnetic order, or give one to a crystal that really has none."], "values": {"band_gap_eV": 2.45, "gap_type": "indirect", "valence_top_at": "Γ", "conduction_bottom_at": "zone-boundary point k = (1, 0, −0.5)", "least_direct_gap_eV": 2.69, "least_direct_gap_at": "zone-boundary point k = (0, 1, 0)", "sizes_of_the_largest_moments_within_atomic_spheres_μB": {"Ni": 0.94}}, "structure": {"cell": {"a": 6.831, "b": 7.812, "c": 7.265, "beta": 113.26}, "sites": [["Ni", "4c", 0.25, 0.25, 0], ["H", "8f", 0.0783, 0.0455, 0.6933], ["As", "4e", 0, 0.432, 0.25], ["O", "4e", 0, 0.8778, 0.25], ["O", "8f", 0.0207, 0.3097, 0.0673], ["O", "8f", 0.2271, 0.4511, 0.8518]], "relaxed_in": "r²SCAN+U (U = 2.4 eV on Ni)", "starting_structure": "a calculated one from the Open Quantum Materials Database"}, "ground_state": {"method": "r²SCAN+U", "program": "dft", "energy_above_hull_meV_per_atom": 65, "band_gap_eV": 0.97, "magnetic_order": "antiferromagnetic"}, "run_times": {"this_property": ["HSE06 single point with band energies (18 atoms, 45 k-points, bands at 6 k-points, spin-polarised): 57 s on 16 vCPUs (Intel Xeon)."]}}